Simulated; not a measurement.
{"material": "amorphous ScTaO₄ on GaAs", "family": "amorphous insulators on silicon, germanium and other cubic channels", "design": {"channel": "GaAs", "host": "Sc", "guest": "Ta", "share": 0.5, "nitrogen": 0}, "what": "one periodic stack of amorphous ScTaO₄ and GaAs(001), with two interfaces", "formula": "Ga48Sc21Ta21As40O96", "method": "A stack is periodic, with two abrupt interfaces on GaAs(001), and has no native oxide, interlayer, hydrogen or fixed charge. Both of the channel's faces end in Ga. The insulator has just enough extra anions to take the electrons of the faces' cut bonds. The insulator was melted and quenched between the faces by the learned potential PET-MAD, with every mass set to 25 u, under restraints that keep the channel whole, its back bonds free of anions, the anions apart and the film unpolarised. Then r²SCAN relaxed it for up to about eight steps at one k-point, with the channel's inner planes held, and lined up the two sides by the potentials at their atoms. The insulator's edges are medians over 6 cells of the glass alone, which PET-MAD quenched and r²SCAN relaxed. They are from PBE0 with 1/ε∞ of exact exchange, in one snapshot of PET-MAD's zero-point and 300 K vibrations. The channel's edges are HSE06's at r²SCAN's lattice, with the valence edge raised as spin–orbit coupling raises r²SCAN's. The code is our DFT code, but for the channel's lattice and spin–orbit shift and the glass's ε∞, which are VASP's.", "check_against_measurements": {"summary": "This method failed its check, against internal photoemission from one group on 12 channels and photoemission from seven groups on silicon. Between channels, a change in the insulator's conduction edge over the channel's valence edge was 0.68 eV off (root mean square), where 0.5 was allowed and predicting no change gives 0.70. A change of insulator was 0.69 eV off for electrons, against 0.64, and 0.87 for holes, against 0.92. Without silica, both were about twice as far off as predicting no change. Against internal photoemission, the conduction edges of insulators other than silica lay 0.5 eV too low on silicon, on average, and 0.5 eV too high on germanium. Barriers for holes were 0.7 eV too high on average, and Al₂O₃'s and HfO₂'s on silicon 0.9 to 2.3 eV too high. Nine of the alloy channels weren't compared, SiGe among them. The channel's gap, which the barrier for electrons subtracts, is unchecked, as are the density, the permittivity and the bonds.", "properties": {}}, "caveats": ["The potential feels no long-range field, and it sets where the ions near the interface end up, and so the interface's dipole. Melting eight pairs again in r²SCAN moved their mean barriers by up to 0.7 eV, and the standard errors leave that out.", "A stack has a gap if r²SCAN gives it over 0.3 eV at its one k-point. The others are averaged in, and the mean is unsound if they are the majority.", "By our own rule, a cell is partly crystallised if its cations' strongest Bragg peak is over half a perfect crystal's. Glassy ones have 0.15 to 0.4 of it, and some lie between.", "The hybrid's gaps of these glasses can miss those of real films by about 2 eV either way. Silica's is 9.9 eV against a measured 8.9 (Afanas'ev and Stesmans, 2000)."], "this_stack": {"electron_barrier_ev": 1.745, "hole_barrier_ev": 2.765, "r2scan_gap_at_one_k_point_ev": 1.86}, "mean_of_all_stacks": {"electron_barrier_ev": 1.449, "hole_barrier_ev": 3.064, "percent_with_a_gap": 100.0}, "partly_crystallised": false, "strongest_bragg_peak_of_the_cations": 0.185, "mean_atom_of_the_channel_faces": {"bonds_to_insulator_anions": 2.0, "bonds_to_insulator_cations": 0.0, "bonds_along_the_face": 0.0, "share_with_under_four_bonds": 0.0}, "largest_force_left_ev_angstrom": 0.098, "quench_ps": 13.8, "structure_from_learned_potential": {"lattice_angstrom": [[11.336, 0.0, 0.0], [0.0, 11.336, 0.0], [0.0, 0.0, 32.1]], "sites_fractional": [["Ga", 0.0322, 0.0399, 0.4376], ["Ga", 0.228, 0.2501, 0.4481], ["Ga", 0.9762, 0.4827, 0.4478], ["Ga", 0.2831, 0.7778, 0.4453], ["Ga", 0.4771, 0.0058, 0.4394], ["Ga", 0.7667, 0.272, 0.4408], ["Ga", 0.5345, 0.5251, 0.442], ["Ga", 0.7298, 0.7339, 0.4365], ["As", 0.1194, 0.3813, 0.4006], ["As", 0.361, 0.1377, 0.3976], ["As", 0.1321, 0.8779, 0.4009], ["As", 0.382, 0.6304, 0.4009], ["As", 0.6262, 0.3776, 0.3971], ["As", 0.8791, 0.1345, 0.3963], ["As", 0.62, 0.884, 0.3985], ["As", 0.8788, 0.6241, 0.3985], ["Ga", 0.0042, 0.2567, 0.3527], ["Ga", 0.2501, 0.003, 0.3533], ["Ga", 0.0028, 0.7516, 0.3549], ["Ga", 0.2506, 0.5021, 0.3559], ["Ga", 0.4981, 0.2515, 0.3541], ["Ga", 0.7526, 0.0027, 0.354], ["Ga", 0.5015, 0.7538, 0.3534], ["Ga", 0.753, 0.5011, 0.3533], ["As", 0.125, 0.125, 0.309], ["As", 0.375, 0.375, 0.309], ["As", 0.125, 0.625, 0.309], ["As", 0.375, 0.875, 0.309], ["As", 0.625, 0.125, 0.309], ["As", 0.875, 0.375, 0.309], ["As", 0.625, 0.625, 0.309], ["As", 0.875, 0.875, 0.309], ["Ga", 0.0, 0.0, 0.2649], ["Ga", 0.25, 0.25, 0.2649], ["Ga", 0.0, 0.5, 0.2649], ["Ga", 0.25, 0.75, 0.2649], ["Ga", 0.5, 0.0, 0.2649], ["Ga", 0.75, 0.25, 0.2649], ["Ga", 0.5, 0.5, 0.2649], ["Ga", 0.75, 0.75, 0.2649], ["As", 0.125, 0.375, 0.2207], ["As", 0.375, 0.125, 0.2207], ["As", 0.125, 0.875, 0.2207], ["As", 0.375, 0.625, 0.2207], ["As", 0.625, 0.375, 0.2207], ["As", 0.875, 0.125, 0.2207], ["As", 0.625, 0.875, 0.2207], ["As", 0.875, 0.625, 0.2207], ["Ga", 0.0, 0.25, 0.1766], ["Ga", 0.25, 0.0, 0.1766], ["Ga", 0.0, 0.75, 0.1766], ["Ga", 0.25, 0.5, 0.1766], ["Ga", 0.5, 0.25, 0.1766], ["Ga", 0.75, 0.0, 0.1766], ["Ga", 0.5, 0.75, 0.1766], ["Ga", 0.75, 0.5, 0.1766], ["As", 0.125, 0.125, 0.1324], ["As", 0.375, 0.375, 0.1324], ["As", 0.125, 0.625, 0.1324], ["As", 0.375, 0.875, 0.1324], ["As", 0.625, 0.125, 0.1324], ["As", 0.875, 0.375, 0.1324], ["As", 0.625, 0.625, 0.1324], ["As", 0.875, 0.875, 0.1324], ["Ga", 0.0019, 0.999, 0.0881], ["Ga", 0.251, 0.2495, 0.0883], ["Ga", 0.9974, 0.5023, 0.0866], ["Ga", 0.2481, 0.7491, 0.0902], ["Ga", 0.5015, 0.0039, 0.0897], ["Ga", 0.7451, 0.2577, 0.0866], ["Ga", 0.5068, 0.4985, 0.0867], ["Ga", 0.7548, 0.7463, 0.0863], ["As", 0.1246, 0.3741, 0.0448], ["As", 0.3896, 0.1385, 0.045], ["As", 0.1244, 0.8668, 0.0447], ["As", 0.3722, 0.6252, 0.047], ["As", 0.6355, 0.3886, 0.0362], ["As", 0.8822, 0.136, 0.0463], ["As", 0.6275, 0.8809, 0.0462], ["As", 0.8836, 0.6287, 0.0369], ["Ga", 0.9922, 0.2642, 0.9986], ["Ga", 0.2725, 0.9881, 0.0132], ["Ga", 0.0354, 0.7297, 0.9917], ["Ga", 0.2427, 0.5067, 0.0027], ["Ga", 0.4793, 0.2912, 0.9956], ["Ga", 0.7482, 0.0194, 0.0068], ["Ga", 0.4783, 0.7729, 0.0091], ["Ga", 0.7902, 0.4923, 0.9861], ["O", 0.855, 0.9264, 0.9771], ["O", 0.3092, 0.6609, 0.748], ["Sc", 0.0959, 0.3747, 0.5379], ["Sc", 0.1184, 0.6356, 0.9074], ["O", 0.5134, 0.8333, 0.8854], ["Ta", 0.0042, 0.2006, 0.7261], ["Ta", 0.4716, 0.2401, 0.6996], ["O", 0.0975, 0.9386, 0.6332], ["O", 0.7264, 0.5565, 0.9388], ["Ta", 0.3092, 0.248, 0.6074], ["Ta", 0.3545, 0.8793, 0.5323], ["Ta", 0.4814, 0.6655, 0.6054], ["O", 0.1801, 0.2229, 0.5675], ["Sc", 0.7264, 0.6454, 0.5281], ["O", 0.6955, 0.962, 0.7208], ["Ta", 0.3685, 0.4264, 0.5317], ["Sc", 0.9743, 0.3527, 0.8057], ["O", 0.4356, 0.5301, 0.5744], ["O", 0.1413, 0.6097, 0.9737], ["O", 0.3317, 0.2817, 0.7263], ["O", 0.9106, 0.3856, 0.9685], ["O", 0.0153, 0.3221, 0.6867], ["O", 0.3711, 0.8847, 0.9829], ["O", 0.2463, 0.2131, 0.897], ["O", 0.9697, 0.9801, 0.5637], ["O", 0.6415, 0.6245, 0.4669], ["Ta", 0.1638, 0.087, 0.92], ["O", 0.6536, 0.0104, 0.6254], ["O", 0.0514, 0.5513, 0.666], ["O", 0.7738, 0.493, 0.5438], ["Sc", 0.6101, 0.1168, 0.5249], ["Ta", 0.4754, 0.5218, 0.8356], ["O", 0.3909, 0.1962, 0.8082], ["O", 0.0925, 0.075, 0.7009], ["O", 0.7145, 0.2262, 0.492], ["O", 0.8091, 0.5051, 0.6592], ["O", 0.0456, 0.2226, 0.945], ["Sc", 0.1791, 0.5448, 0.619], ["Ta", 0.9757, 0.9651, 0.6772], ["O", 0.6288, 0.6149, 0.8635], ["O", 0.7966, 0.7803, 0.4861], ["O", 0.8807, 0.0892, 0.7168], ["O", 0.3542, 0.7867, 0.5826], ["O", 0.347, 0.3943, 0.9787], ["O", 0.1618, 0.6401, 0.8439], ["O", 0.8648, 0.2818, 0.7574], ["Ta", 0.7709, 0.8207, 0.7391], ["O", 0.3063, 0.0962, 0.631], ["O", 0.5061, 0.0819, 0.7051], ["O", 0.6518, 0.5111, 0.7361], ["O", 0.2884, 0.9706, 0.9085], ["O", 0.2589, 0.7434, 0.5024], ["Ta", 0.0149, 0.374, 0.9125], ["O", 0.9982, 0.7785, 0.5287], ["O", 0.8281, 0.4441, 0.8183], ["O", 0.5456, 0.8121, 0.6283], ["O", 0.8054, 0.7934, 0.571], ["Sc", 0.7563, 0.478, 0.8749], ["Ta", 0.1953, 0.5895, 0.7909], ["O", 0.3314, 0.637, 0.6484], ["O", 0.4536, 0.2803, 0.6439], ["O", 0.5099, 0.9526, 0.8061], ["O", 0.5604, 0.1142, 0.8765], ["O", 0.7872, 0.0585, 0.9094], ["O", 0.727, 0.9834, 0.5334], ["O", 0.6648, 0.1272, 0.9758], ["Ta", 0.8873, 0.9196, 0.921], ["O", 0.1541, 0.7825, 0.6916], ["O", 0.4146, 0.4802, 0.8866], ["O", 0.0482, 0.5188, 0.4978], ["O", 0.7341, 0.3135, 0.9024], ["O", 0.2501, 0.3441, 0.4958], ["Ta", 0.5257, 0.1088, 0.8194], ["Ta", 0.9463, 0.4185, 0.6437], ["O", 0.6617, 0.1627, 0.7929], ["O", 0.5825, 0.7072, 0.5596], ["O", 0.9998, 0.2938, 0.863], ["Sc", 0.0019, 0.6888, 0.7033], ["O", 0.6387, 0.7563, 0.703], ["O", 0.5953, 0.4113, 0.8246], ["O", 0.7804, 0.8127, 0.8991], ["O", 0.8299, 0.6636, 0.7207], ["O", 0.8702, 0.2867, 0.6201], ["O", 0.2247, 0.5055, 0.5528], ["Sc", 0.1209, 0.6571, 0.5297], ["O", 0.1637, 0.445, 0.9139], ["O", 0.5927, 0.2954, 0.7341], ["O", 0.9712, 0.2511, 0.5324], ["O", 0.1174, 0.6938, 0.5921], ["O", 0.5097, 0.7337, 0.9549], ["O", 0.0289, 0.0019, 0.9], ["O", 0.5088, 0.1109, 0.4784], ["Sc", 0.2646, 0.9346, 0.6223], ["O", 0.8842, 0.048, 0.6389], ["O", 0.468, 0.4634, 0.4891], ["Sc", 0.5701, 0.7944, 0.8271], ["Ta", 0.3834, 0.8357, 0.9226], ["O", 0.5736, 0.5845, 0.6474], ["Sc", 0.9918, 0.8181, 0.5963], ["O", 0.0955, 0.2232, 0.7742], ["Sc", 0.5637, 0.9265, 0.6762], ["O", 0.7234, 0.8025, 0.7926], ["O", 0.0077, 0.7764, 0.9361], ["Ta", 0.6918, 0.5925, 0.6904], ["O", 0.3793, 0.8739, 0.6808], ["Sc", 0.8077, 0.327, 0.5321], ["Sc", 0.3441, 0.3489, 0.9182], ["O", 0.9307, 0.8716, 0.7304], ["Ta", 0.304, 0.7338, 0.6959], ["O", 0.1356, 0.1299, 0.4708], ["Sc", 0.645, 0.8787, 0.58], ["O", 0.1837, 0.0718, 0.9763], ["O", 0.4129, 0.2879, 0.5599], ["O", 0.4958, 0.9545, 0.5475], ["O", 0.8619, 0.3826, 0.4664], ["O", 0.2789, 0.7206, 0.9122], ["Ta", 0.8722, 0.8982, 0.5215], ["O", 0.9303, 0.807, 0.6563], ["O", 0.0735, 0.6489, 0.7597], ["O", 0.1285, 0.4358, 0.7905], ["O", 0.5039, 0.259, 0.9393], ["O", 0.6946, 0.2142, 0.5731], ["O", 0.9394, 0.5152, 0.8963], ["Ta", 0.7545, 0.1525, 0.6238], ["Sc", 0.7047, 0.3792, 0.777], ["Sc", 0.7113, 0.1407, 0.7309], ["O", 0.0282, 0.4494, 0.5936], ["O", 0.238, 0.3758, 0.6313], ["O", 0.4533, 0.6757, 0.8146], ["Sc", 0.6491, 0.7026, 0.9169], ["O", 0.9496, 0.001, 0.4844], ["O", 0.6927, 0.2095, 0.6719], ["O", 0.2385, 0.9756, 0.5523], ["Ta", 0.6626, 0.1752, 0.9191], ["Sc", 0.2686, 0.3038, 0.7821], ["O", 0.3461, 0.4657, 0.8012], ["O", 0.385, 0.8934, 0.4695], ["Sc", 0.0707, 0.104, 0.5346]]}, "structure_after_r2scan": {"lattice_angstrom": [[11.336, 0.0, 0.0], [0.0, 11.336, 0.0], [0.0, 0.0, 32.1]], "sites_fractional": [["Ga", 0.0298, 0.0301, 0.4359], ["Ga", 0.2269, 0.2365, 0.4466], ["Ga", 0.9719, 0.4724, 0.4469], ["Ga", 0.2804, 0.7686, 0.4436], ["Ga", 0.4716, 0.9997, 0.4403], ["Ga", 0.7648, 0.2618, 0.4394], ["Ga", 0.5301, 0.5161, 0.4413], ["Ga", 0.7258, 0.7244, 0.4358], ["As", 0.1186, 0.3745, 0.4004], ["As", 0.3611, 0.1313, 0.3965], ["As", 0.1306, 0.8705, 0.3996], ["As", 0.3809, 0.6241, 0.3998], ["As", 0.6247, 0.3712, 0.3966], ["As", 0.8787, 0.1283, 0.3952], ["As", 0.6188, 0.8803, 0.3996], ["As", 0.8767, 0.6179, 0.3981], ["Ga", 0.0024, 0.2539, 0.3524], ["Ga", 0.2476, 0.9987, 0.3527], ["Ga", 0.9995, 0.7477, 0.3545], ["Ga", 0.248, 0.4983, 0.3556], ["Ga", 0.4964, 0.2486, 0.3535], ["Ga", 0.7499, 0.9989, 0.3539], ["Ga", 0.5003, 0.7519, 0.3536], ["Ga", 0.7502, 0.4974, 0.353], ["As", 0.125, 0.125, 0.309], ["As", 0.375, 0.375, 0.309], ["As", 0.125, 0.625, 0.309], ["As", 0.375, 0.875, 0.309], ["As", 0.625, 0.125, 0.309], ["As", 0.875, 0.375, 0.309], ["As", 0.625, 0.625, 0.309], ["As", 0.875, 0.875, 0.309], ["Ga", 0.0, 0.0, 0.2649], ["Ga", 0.25, 0.25, 0.2649], ["Ga", 0.0, 0.5, 0.2649], ["Ga", 0.25, 0.75, 0.2649], ["Ga", 0.5, 0.0, 0.2649], ["Ga", 0.75, 0.25, 0.2649], ["Ga", 0.5, 0.5, 0.2649], ["Ga", 0.75, 0.75, 0.2649], ["As", 0.125, 0.375, 0.2207], ["As", 0.375, 0.125, 0.2207], ["As", 0.125, 0.875, 0.2207], ["As", 0.375, 0.625, 0.2207], ["As", 0.625, 0.375, 0.2207], ["As", 0.875, 0.125, 0.2207], ["As", 0.625, 0.875, 0.2207], ["As", 0.875, 0.625, 0.2207], ["Ga", 0.0, 0.25, 0.1766], ["Ga", 0.25, 0.0, 0.1766], ["Ga", 0.0, 0.75, 0.1766], ["Ga", 0.25, 0.5, 0.1766], ["Ga", 0.5, 0.25, 0.1766], ["Ga", 0.75, 0.0, 0.1766], ["Ga", 0.5, 0.75, 0.1766], ["Ga", 0.75, 0.5, 0.1766], ["As", 0.125, 0.125, 0.1324], ["As", 0.375, 0.375, 0.1324], ["As", 0.125, 0.625, 0.1324], ["As", 0.375, 0.875, 0.1324], ["As", 0.625, 0.125, 0.1324], ["As", 0.875, 0.375, 0.1324], ["As", 0.625, 0.625, 0.1324], ["As", 0.875, 0.875, 0.1324], ["Ga", 0.003, 0.9966, 0.0882], ["Ga", 0.2514, 0.2482, 0.0884], ["Ga", 0.9973, 0.5013, 0.0866], ["Ga", 0.2481, 0.7478, 0.09], ["Ga", 0.5015, 0.0034, 0.0898], ["Ga", 0.7454, 0.2557, 0.0868], ["Ga", 0.5067, 0.4976, 0.0867], ["Ga", 0.7553, 0.7449, 0.0865], ["As", 0.122, 0.3696, 0.045], ["As", 0.3876, 0.1351, 0.0445], ["As", 0.1216, 0.8622, 0.044], ["As", 0.3698, 0.621, 0.0466], ["As", 0.6328, 0.3835, 0.036], ["As", 0.8804, 0.1306, 0.0464], ["As", 0.6252, 0.8768, 0.0464], ["As", 0.8806, 0.6244, 0.0369], ["Ga", 0.9889, 0.2587, 0.9993], ["Ga", 0.2716, 0.9826, 0.0131], ["Ga", 0.0315, 0.722, 0.9913], ["Ga", 0.24, 0.5008, 0.0025], ["Ga", 0.4754, 0.2862, 0.9952], ["Ga", 0.7462, 0.0131, 0.0072], ["Ga", 0.4758, 0.7692, 0.0091], ["Ga", 0.7864, 0.4842, 0.9865], ["O", 0.8481, 0.9172, 0.9765], ["O", 0.3008, 0.6407, 0.7479], ["Sc", 0.0928, 0.3582, 0.5356], ["Sc", 0.1144, 0.6263, 0.9077], ["O", 0.5054, 0.8156, 0.884], ["Ta", 0.9988, 0.1813, 0.7258], ["Ta", 0.4613, 0.2192, 0.6992], ["O", 0.0951, 0.9191, 0.6325], ["O", 0.7221, 0.5471, 0.939], ["Ta", 0.3052, 0.2286, 0.606], ["Ta", 0.3526, 0.86, 0.5311], ["Ta", 0.4802, 0.6451, 0.6043], ["O", 0.1775, 0.2048, 0.566], ["Sc", 0.7274, 0.6276, 0.5267], ["O", 0.6925, 0.9398, 0.7194], ["Ta", 0.3658, 0.4085, 0.5303], ["Sc", 0.9668, 0.3309, 0.8061], ["O", 0.432, 0.5116, 0.5735], ["O", 0.1365, 0.6017, 0.9738], ["O", 0.3219, 0.2609, 0.7265], ["O", 0.9086, 0.3798, 0.969], ["O", 0.0117, 0.2996, 0.6854], ["O", 0.3692, 0.8792, 0.9824], ["O", 0.2421, 0.2035, 0.8966], ["O", 0.9685, 0.9651, 0.562], ["O", 0.6369, 0.6153, 0.4662], ["Ta", 0.1603, 0.0767, 0.9195], ["O", 0.6519, 0.9902, 0.6244], ["O", 0.0504, 0.5283, 0.6646], ["O", 0.7718, 0.4746, 0.5425], ["Sc", 0.6094, 0.0988, 0.5233], ["Ta", 0.471, 0.5074, 0.8342], ["O", 0.3854, 0.1773, 0.8075], ["O", 0.0878, 0.0539, 0.7014], ["O", 0.7143, 0.2066, 0.4899], ["O", 0.808, 0.4816, 0.6576], ["O", 0.0412, 0.2139, 0.9459], ["Sc", 0.1778, 0.5257, 0.6176], ["Ta", 0.9731, 0.945, 0.6769], ["O", 0.6254, 0.5974, 0.8629], ["O", 0.7991, 0.7621, 0.485], ["O", 0.8758, 0.0692, 0.7159], ["O", 0.3529, 0.7638, 0.5806], ["O", 0.3445, 0.3888, 0.9783], ["O", 0.1555, 0.6262, 0.8434], ["O", 0.8615, 0.263, 0.7564], ["Ta", 0.7674, 0.7982, 0.7379], ["O", 0.3048, 0.0764, 0.6296], ["O", 0.5057, 0.0622, 0.7042], ["O", 0.6508, 0.4885, 0.735], ["O", 0.2825, 0.9589, 0.9077], ["O", 0.2583, 0.7268, 0.5002], ["Ta", 0.0113, 0.3623, 0.9129], ["O", 0.0, 0.7637, 0.5275], ["O", 0.818, 0.4188, 0.8188], ["O", 0.5416, 0.7938, 0.627], ["O", 0.806, 0.7765, 0.5697], ["Sc", 0.7568, 0.467, 0.8764], ["Ta", 0.1866, 0.5707, 0.7908], ["O", 0.3289, 0.6171, 0.648], ["O", 0.4479, 0.2611, 0.6438], ["O", 0.5137, 0.9397, 0.8061], ["O", 0.5579, 0.1055, 0.8758], ["O", 0.7795, 0.0474, 0.9092], ["O", 0.7257, 0.9642, 0.532], ["O", 0.6616, 0.1193, 0.9759], ["Ta", 0.8794, 0.9096, 0.9205], ["O", 0.1517, 0.7605, 0.6902], ["O", 0.4099, 0.471, 0.8859], ["O", 0.0449, 0.5041, 0.497], ["O", 0.7325, 0.3031, 0.9034], ["O", 0.2465, 0.3292, 0.4946], ["Ta", 0.5236, 0.0962, 0.8187], ["Ta", 0.9453, 0.396, 0.6416], ["O", 0.6567, 0.1524, 0.7906], ["O", 0.5847, 0.686, 0.5596], ["O", 0.9977, 0.2785, 0.864], ["Sc", 0.9998, 0.6657, 0.701], ["O", 0.6366, 0.7335, 0.7018], ["O", 0.5802, 0.391, 0.8213], ["O", 0.7728, 0.8019, 0.8983], ["O", 0.8279, 0.6424, 0.7186], ["O", 0.8714, 0.2641, 0.6171], ["O", 0.2225, 0.4877, 0.5516], ["Sc", 0.1208, 0.6406, 0.5286], ["O", 0.159, 0.4359, 0.9142], ["O", 0.5852, 0.2767, 0.7307], ["O", 0.9693, 0.234, 0.5298], ["O", 0.1137, 0.6743, 0.5911], ["O", 0.5069, 0.7269, 0.9551], ["O", 0.0227, 0.9924, 0.901], ["O", 0.4943, 0.1037, 0.4807], ["Sc", 0.2618, 0.9148, 0.6212], ["O", 0.8826, 0.0258, 0.6376], ["O", 0.4651, 0.4478, 0.4878], ["Sc", 0.5703, 0.7779, 0.8264], ["Ta", 0.3786, 0.8251, 0.9223], ["O", 0.5721, 0.5645, 0.6461], ["Sc", 0.9895, 0.8004, 0.5948], ["O", 0.0897, 0.204, 0.7743], ["Sc", 0.56, 0.9049, 0.6752], ["O", 0.723, 0.7813, 0.7918], ["O", 0.0015, 0.7642, 0.9356], ["Ta", 0.6906, 0.5689, 0.6892], ["O", 0.3756, 0.8538, 0.6803], ["Sc", 0.8055, 0.3084, 0.5307], ["Sc", 0.3384, 0.3414, 0.918], ["O", 0.9266, 0.8514, 0.7292], ["Ta", 0.3016, 0.7129, 0.6956], ["O", 0.1345, 0.1165, 0.4691], ["Sc", 0.644, 0.8594, 0.5787], ["O", 0.1842, 0.0644, 0.9753], ["O", 0.4091, 0.2705, 0.5592], ["O", 0.4954, 0.9325, 0.5459], ["O", 0.8582, 0.3718, 0.4654], ["O", 0.2743, 0.7093, 0.9129], ["Ta", 0.8726, 0.8821, 0.5198], ["O", 0.9287, 0.7863, 0.655], ["O", 0.066, 0.6278, 0.7585], ["O", 0.1196, 0.417, 0.7919], ["O", 0.4997, 0.251, 0.939], ["O", 0.6925, 0.194, 0.5713], ["O", 0.9327, 0.5012, 0.8955], ["Ta", 0.754, 0.1312, 0.6218], ["Sc", 0.6975, 0.3541, 0.7766], ["Sc", 0.7041, 0.119, 0.728], ["O", 0.0262, 0.4301, 0.5918], ["O", 0.2329, 0.3548, 0.6303], ["O", 0.4576, 0.6595, 0.8108], ["Sc", 0.6418, 0.6903, 0.9163], ["O", 0.9482, 0.9843, 0.4823], ["O", 0.6941, 0.1903, 0.6696], ["O", 0.2373, 0.9553, 0.5525], ["Ta", 0.6566, 0.1669, 0.9195], ["Sc", 0.2611, 0.2857, 0.7827], ["O", 0.3367, 0.4513, 0.8013], ["O", 0.3798, 0.8837, 0.4682], ["Sc", 0.0693, 0.087, 0.5327]]}, "definitions": "The barrier for holes is the channel's valence edge less the insulator's, and that for electrons is the insulator's conduction edge less the channel's. By our own rule, the glass's valence edge passes over one filled level for every 20 anions, which in oxides usually puts it 0.2 to 0.7 eV under the highest, and with nitrogen can put it further. Its conduction edge passes over up to as many empty levels that are spread over fewer than ten atoms.", "run_times": ["r²SCAN and HSE06 on the channel's crystal in our DFT code (8 atoms): 46 s on 16 vCPUs (Intel Xeon).", "melt, quench and vibrations of the glass with PET-MAD, 6 runs (102 atoms): 1,487 to 1,581 s each on 4 vCPUs (AMD EPYC).", "r²SCAN relaxation of the glass in our DFT code, 6 runs (102 atoms): 207 to 460 s each on 16 vCPUs (AMD EPYC).", "levels of the glass in our DFT code, once with HSE06 and twice with dielectric-dependent PBE0, 6 runs (102 atoms): 228 to 411 s each on 16 vCPUs (AMD EPYC).", "melt and quench of the insulator on the channel with PET-MAD, 10 runs (226 atoms): 925 to 1,587 s each on 16 vCPUs (AMD EPYC, Intel Xeon).", "r²SCAN relaxation of the stack in our DFT code, 10 runs (226 atoms): 257 to 800 s each on 16 vCPUs (AMD EPYC, Intel Xeon)."]}